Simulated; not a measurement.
{"formula": "Y2Rh3IrGa4", "space_group": "P-4m2", "property": "plasma frequency and Fermi velocity", "method": {"name": "r²SCAN", "program": "The DFT code and BoltzTraP2 26.3.1", "known_error": "In our tests on 28 metals, its plasma frequencies missed the measured ones by 13% in the median and were mostly too high, most of all in the magnets Fe and FeSn, at 1.7 and 2.6 times the measured."}, "notes": ["BoltzTraP2 interpolated the bands from 288 irreducible k-points. The sums over the Fermi surface are at 300 K, without spin–orbit coupling. The plasma frequency is Drude's, unscreened. All electrons are taken to have one mean free path λ, which isn't calculated. Correlations that make electrons heavier are left out."], "values": {"plasma_frequency_eV": 4.2, "rms_fermi_velocity_1e5_m_per_s": 5.24, "resistivity_times_mean_free_path_1e-16_ohm_m2": 15.2, "lowest_plasma_frequency_eV": 3.37, "highest_plasma_frequency_eV": 4.56, "resistivity_times_mean_free_path_along_best_axis_1e-16_ohm_m2": 12.8, "resistivity_times_mean_free_path_along_worst_axis_1e-16_ohm_m2": 24.0}, "structure": {"cell": {"a": 4.243, "c": 9.886}, "sites": [["Y", "2g", 0, 0.5, 0.2336], ["Rh", "1a", 0, 0, 0], ["Rh", "2g", 0, 0.5, 0.6266], ["Ir", "1b", 0.5, 0.5, 0], ["Ga", "1c", 0.5, 0.5, 0.5], ["Ga", "1d", 0, 0, 0.5], ["Ga", "2g", 0, 0.5, 0.8717]], "relaxed_in": "r²SCAN", "starting_structure": "a calculated one from the Alexandria database"}, "ground_state": {"method": "r²SCAN", "program": "dft", "energy_above_hull_meV_per_atom": 15, "magnetic_order": "none"}, "notes_on_the_results": {"notes": ["The plasma frequency is 4.56 eV in the ab plane and 3.37 along c, with a root mean square of 4.20. On their own k-mesh, these sums have 0.44 states per eV and atom at the Fermi level.", "The resistivity times λ is 12.8 × 10⁻¹⁶ Ω m² in the ab plane and 24.0 along c, with a harmonic mean of 15.2."]}, "run_times": {"this_property": ["r²SCAN single point with band energies (10 atoms, 256 k-points, bands at 50 k-points): 25 s on 4 vCPUs (AMD EPYC).", "r²SCAN single point with band energies, 4 runs (10 atoms, 256 k-points): from 11 s (bands at 126 k-points) to 27 s (bands at 320 k-points) on 16 vCPUs, summing to 81 s.", "BoltzTraP2, band interpolation and Boltzmann transport, 3 runs (10 atoms, 10 bands): from 5 s (126 irreducible k-points) to 6 s (288 irreducible k-points) on 4 vCPUs (AMD EPYC), summing to 17 s.", "Together these used 24 vCPU-minutes."]}}